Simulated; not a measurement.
{"formula": "Sm2TiO5", "space_group": "Pnma", "property": "refractive index and optical absorption", "method": {"name": "r²SCAN by independent particles, moved to HSE06's gap, without excitons, local fields, phonons or spin–orbit coupling", "program": "our DFT code"}, "notes": ["The 4f electrons of Sm are held in the core, so every transition from or to them is missing, and the real crystal can absorb light below these onsets.", "The onsets share the error of HSE06's gap. In our tests on 35 oxides of early transition metals to which it gave over 4 eV, HSE06's gap was always wider than the measured one, mostly an edge of absorption, by 1.0 eV on average.", "The remaining notes are on the crystal's structure and ground state.", "Sm is calculated as trivalent, with its 4f electrons held in the core, so their moment and levels are left out. Its PAW file is pslibrary's, regenerated with an added f projector that was set by agreement with VASP.", "Sm's empty 4f level may really lie below the conduction band, and narrow the gap.", "The gap in r²SCAN is usually too narrow, unless a real 4f level lies inside it."], "caution": "The crystal's structure or ground state is in some doubt; see the notes after the results.", "values": {"refractive_index_at_long_wavelengths": 1.98, "electronic_permittivity": 3.94, "refractive_index_at_589_nm": 2.02, "refractive_index_at_589_nm_by_polarisation": {"along a": 2.02, "along b": 2.01, "along c": 2.03}, "birefringence_at_long_wavelengths": 0.019, "birefringence_at_589_nm": 0.019, "abbe_number": 37, "onset_of_direct_absorption_at_1_per_μm_eV": 5.31, "onset_above_band_gap_eV": 0.11, "onset_of_direct_absorption_at_10_per_μm_eV": 5.53, "direct_absorption_at_589_nm_per_μm": 0, "efficiency_of_an_ideal_solar_cell_0.5_μm_thick_by_direct_absorption_percent": 0.0}, "structure": {"cell": {"a": 10.581, "b": 3.78, "c": 11.397}, "sites": [["Sm", "4c", 0.1096, 0.25, 0.2215], ["Sm", "4c", 0.1375, 0.25, 0.5557], ["Ti", "4c", 0.1789, 0.25, 0.8778], ["O", "4c", 0.0156, 0.25, 0.8434], ["O", "4c", 0.2232, 0.25, 0.0384], ["O", "4c", 0.2621, 0.25, 0.7298], ["O", "4c", 0.2646, 0.25, 0.3805], ["O", "4c", 0.4921, 0.25, 0.1044]], "relaxed_in": "r²SCAN", "starting_structure": "a calculated one from the Materials Project"}, "ground_state": {"method": "r²SCAN", "program": "our DFT code", "energy_above_hull_meV_per_atom": 0, "magnetic_order_without_4f_moments": "none"}, "notes_on_the_results": {"notes": ["Every transition is moved up by 1.28 eV, which makes the least direct gap 5.28 eV, as in HSE06. The band gap in HSE06 is 5.19 eV, and without phonons nothing is absorbed between the two.", "The transition across r²SCAN's least direct gap, at Γ, is weak: its Kane energy 2|p|²/m is 0.75 eV, as a mean over polarisations (0.00 along a, 0.00 along b and 2.2 along c). That is summed over the 2 transitions within about 0.03 eV of the lowest. The first transition at that point whose mean Kane energy is 1 eV or more lies 0.30 eV higher.", "Some polarisation reaches 1 per μm at 5.28 eV, and at 5.55 eV all of them do, a spread of 0.27 eV. By axis, it is first reached at 5.55 eV along a, 5.40 eV along b and 5.28 eV along c.", "Up to 12 eV, the mean ε₂, smoothed, has peaks of 2.0 at 5.7 eV, 5.7 at 8.5 eV and 5.8 at 9.5 eV.", "The remaining notes are on the crystal's structure and ground state.", "Learned potentials relaxed some other structures of this formula and put them higher, and DFT didn't calculate them, so one may still be lower."], "on_the_method": {"known_error": "We have no test with 4f electrons held in the core, and in our tests on 54 other crystals with direct gaps over 1.2 eV, it missed the refractive index measured below the gap by 3% on average."}}, "run_times": {"this_property": ["Our DFT code, HSE06 single point with band energies (32 atoms, 12 k-points, bands at 5 k-points): 5.3 min on 16 vCPUs (AMD EPYC).", "Our DFT code, r²SCAN single point with independent-particle optics, 2 runs (32 atoms, 40 k-points): 76 s (1 k-point for the optics, 116 empty bands) and 17 min (157 empty bands) on 4 vCPUs (AMD EPYC).", "Together these used 2.6 vCPU-hours."]}}